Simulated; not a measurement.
{"kind": "a ferroelectric domain wall in a random alloy", "material": "Al₀.₇₅₀Sc₀.₂₅₀N", "phase": "wurtzite (P6₃mc), whose non-polar parent has flat hexagonal layers. That phase is assumed, and needn't be the stable one, nor switch in practice", "condition": "on its own relaxed lattice", "wall": "180° wall on (11-20), the armchair inversion boundary", "method": "Plane-wave PAW DFT at 0 K, with no applied field and no zero-point energy, in the DFT code, whose builds are named with the runs below. The main method is r²SCAN+rVV10, on whose forces the structures were relaxed. The periodic cell has 240 sites and two walls, and is 24 Å long. It holds one random arrangement (number 1), with the guests spread evenly over the planes, and its lattice is the single domain's, relaxed in the host's shape. The wall's energy is the mean of four walls, from two cells in which the domains have changed places, so that the alloy's local preference for either domain cancels. One wall was then put at four places, 1.6 Å apart, which climbing elastic bands join, with the wall held flat, so that all the rows of atoms in one plane reverse together. A wall that moves row by row meets lower barriers. The learned potential PET-MAD proposed starts and steps. It relaxed 6 shaken copies of each single domain, 11 of each place of the wall and several starting paths for each band, and DFT tried the lowest. A copy of a single domain in which a row had reversed wasn't counted, though in a rich alloy one can be lower. The values in r²SCAN, PBEsol, LDA and HSE06 are single points on the main method's structures, stretched as each one's lattice of the pure host is, which tend to agree better than separate relaxations would. In a rich alloy the pure host's stretch leaves the other methods under stress. The DFT code's energies are on a shifted 2×2×1 k-mesh, at a cutoff of 540 eV (510 in HSE06). Its search for lower electronic states was on for each of those points, which were closed shells, without spin.", "numerical_checks": "One arrangement in a small cell is only a sample. Along one series of AlScN the wall's energy strayed from a smooth trend by up to about 20%. Barriers hold only for the cell that is named, since in AlN eight lone defects' effects on one changed by 100% of their mean size, on average, in a cell of twice the area.", "series": ["The 180° wall on (11-20), the armchair inversion boundary, in AlN alloyed with Sc, in arrangement 1, changing the share of its Al that is replaced", "The 180° wall on (11-20), the armchair inversion boundary, in AlN with about 25% of its Al replaced, in arrangement 1, changing the guests"], "lab_check": "No measured barrier or binding energy was found, nor any directly measured wall energy, so those are unchecked. The main method met five of six marks on walls' structure and gap, which were set beforehand. At GaN's (10-10) wall one domain's Ga layers lie 7.5 pm along c from the other's N layers, against a measured 8 ± 1 (7% less), and the wall expands by 4.7 pm, against 0 ± 4, which is the miss (1.7% of the planes' spacing; Labat et al., doi:10.1021/acsnano.5b03857). That plane is lower than (11-20), as is seen. The gap there is unchanged within 0.4%, where luminescence suggests a fall of 0.55% (arXiv:1607.04036). That met its mark only barely, so small changes of a gap shouldn't be trusted. In GaN with 31% Sc, the steps between facing columns are 2% larger for the metals, and 15% smaller for N, than those imaged in a film that its authors modelled at that share (arXiv:2312.08645).", "wall_energy_mJ_per_m2": {"r²SCAN+rVV10": 250, "r²SCAN": 240, "PBEsol": 234, "LDA": 247, "HSE06": 237}, "mean_barrier_of_the_three_steps_in_both_directions_mJ_per_m2": {"r²SCAN+rVV10": 197, "r²SCAN": 198, "PBEsol": 178, "LDA": 187, "HSE06": 195}, "agreement": "The methods agree on the sign of the wall's energy, and span 6% of the largest value. The methods agree on the sign of the mean barrier to one step of the wall, and span 10% of the largest value.", "frame": "The wall lies in the xy plane, with the domain A above it and B below, and a step moves it upwards, so that B grows. From the non-polar parent, A's cations are shifted against its anions towards +x, and B's towards −x, and at a 90° wall both towards +z as well. A row is a line of atoms along x.", "steps": [{"band": 1, "cations_in_the_rows_that_reverse": {"Al": 6, "Sc": 2}, "barrier_upwards_and_downwards_eV": {"r²SCAN+rVV10": [1.37, 1.262], "r²SCAN": [1.378, 1.272], "PBEsol": [1.249, 1.148], "LDA": [1.3, 1.192], "HSE06": [1.352, 1.245]}}, {"band": 2, "cations_in_the_rows_that_reverse": {"Al": 6, "Sc": 2}, "barrier_upwards_and_downwards_eV": {"r²SCAN+rVV10": [1.486, 1.36], "r²SCAN": [1.495, 1.368], "PBEsol": [1.34, 1.236], "LDA": [1.385, 1.276], "HSE06": [1.472, 1.343]}}, {"band": 3, "cations_in_the_rows_that_reverse": {"Al": 6, "Sc": 2}, "barrier_upwards_and_downwards_eV": {"r²SCAN+rVV10": [1.2, 1.574], "r²SCAN": [1.212, 1.585], "PBEsol": [1.102, 1.422], "LDA": [1.131, 1.466], "HSE06": [1.193, 1.559]}}], "in_r²SCAN+rVV10": {"lattice_Å": {"a": 3.217, "c": 5.016}, "shift_between_the_domains_as_a_share_of_the_pure_host's": 0.945, "wall's_area_in_the_cell_Å2": 111.8, "pure_host's_wall_energy_mJ_per_m2": 299, "bonds_and_charges": {"about": "An ion's neighbours are the counter-ions within 1.27 times the mean of its three shortest bonds.", "in_a_single_domain": {"Al": {"ions_by_number_of_neighbours": {"4": 90}, "shortest_mean_longest_bond_Å": [1.847, 1.907, 1.998], "least_and_most_Bader_charge": [2.49, 2.5]}, "N": {"least_and_most_Bader_charge": [-2.5, -1.97]}, "Sc": {"ions_by_number_of_neighbours": {"4": 30}, "shortest_mean_longest_bond_Å": [2.007, 2.062, 2.142], "least_and_most_Bader_charge": [1.87, 1.9]}}, "within_2.9_Å_of_the_walls": {"Al": {"ions_by_number_of_neighbours": {"4": 48}, "shortest_mean_longest_bond_Å": [1.831, 1.903, 2.007], "least_and_most_Bader_charge": [2.49, 2.5]}, "N": {"least_and_most_Bader_charge": [-2.5, -1.96]}, "Sc": {"ions_by_number_of_neighbours": {"4": 16}, "shortest_mean_longest_bond_Å": [1.973, 2.058, 2.147], "least_and_most_Bader_charge": [1.86, 1.9]}}}}, "gap_on_the_k-mesh,_which_misses_Γ,_in_a_single_domain_and_with_the_walls_eV": {"r²SCAN+rVV10": [4.17, 4.06], "HSE06": [5.09, 4.98]}, "structure_in_r²SCAN+rVV10": {"about": "The atoms within 2.9 Å of the plane where the domains were joined, in Å.", "cell": [[10.033, 0.0, 0.0], [0.0, 11.143, 0.0], [-0.022, 2.753, 24.204]], "atoms": ["Al -0.252 4.554 -2.436", "Al 2.189 6.375 -2.382", "N 0.294 6.397 -2.417", "N 2.695 4.524 -2.414", "Al -0.292 10.164 -2.444", "Al 2.202 0.870 -2.415", "N 0.305 0.846 -2.464", "N 2.747 10.216 -2.298", "Sc 4.799 4.560 -2.412", "Al 7.310 6.370 -2.367", "N 5.442 6.491 -2.235", "N 7.858 4.558 -2.482", "Sc 4.834 10.159 -2.414", "Al 7.328 0.915 -2.549", "N 5.454 0.923 -2.601", "N 7.834 10.233 -2.528", "Al -0.206 1.806 -0.896", "Al 2.180 3.610 -0.831", "N 0.266 3.637 -0.836", "N 2.691 1.798 -0.832", "Al -0.177 7.305 -0.823", "Al 2.193 9.176 -0.836", "N 0.205 9.192 -0.860", "N 2.694 7.348 -0.835", "Sc 4.818 1.767 -0.872", "Al 7.382 3.641 -0.870", "N 5.479 3.640 -0.774", "N 7.894 1.855 -1.021", "Al 4.658 7.381 -0.793", "Sc 7.398 9.095 -0.845", "N 5.288 9.098 -0.722", "N 7.974 7.133 -0.825", "Al 0.393 10.133 0.810", "Al 2.818 0.776 0.804", "N -0.052 0.852 0.803", "N 2.314 10.088 0.820", "Al 0.383 4.555 0.851", "Al 2.810 6.414 0.852", "N -0.054 6.381 0.866", "N 2.335 4.563 0.832", "Al 5.364 10.060 0.867", "Sc 7.868 0.912 0.822", "N 4.749 0.648 0.832", "N 7.256 10.174 0.850", "Sc 5.442 4.675 0.942", "Al 8.055 6.290 0.826", "N 4.686 6.555 0.850", "N 7.579 4.482 0.846", "Al 0.461 7.324 2.418", "Al 2.928 9.206 2.394", "N -0.174 9.100 2.278", "N 2.352 7.366 2.453", "Al 0.441 1.811 2.408", "Al 2.857 3.637 2.422", "N -0.122 3.635 2.440", "N 2.371 1.778 2.379", "Al 5.345 7.329 2.381", "Sc 7.798 9.132 2.436", "N 4.893 9.190 2.492", "N 7.229 7.162 2.263", "Sc 5.297 1.735 2.489", "Al 7.998 3.597 2.479", "N 4.715 3.664 2.554", "N 7.362 1.842 2.570"]}, "run_times": ["r²SCAN+rVV10 relaxation of the unit cell, with starts or steps proposed by the learned potential PET-MAD, and its Berry phases (4 atoms): 26 s on 8 vCPUs (AMD EPYC).", "r²SCAN+rVV10 relaxations and elastic bands of a clean wall in the DFT code, with starts or steps proposed by the learned potential PET-MAD (60 atoms): 322 s on 8 vCPUs (AMD EPYC).", "r²SCAN+rVV10 single points, with a search for lower electronic states (60 atoms): 61 s on 8 vCPUs (AMD EPYC).", "r²SCAN+rVV10 relaxations of the alloy's two single domains, in the DFT code, with starts or steps proposed by the learned potential PET-MAD (240 atoms): 479 s on 16 vCPUs (AMD EPYC).", "r²SCAN+rVV10 relaxations of the alloy with the wall at one place, in the DFT code, with starts or steps proposed by the learned potential PET-MAD, 5 runs (240 atoms): 335 to 382 s each on 16 vCPUs (AMD EPYC).", "r²SCAN+rVV10 elastic bands of one step of the wall, in the DFT code, with starts or steps proposed by the learned potential PET-MAD, 3 runs (240 atoms): 1,478 to 2,654 s each on 16 vCPUs (AMD EPYC).", "r²SCAN+rVV10 single points, with a search for lower electronic states (240 atoms): 2,009 s on 16 vCPUs (AMD EPYC).", "r²SCAN relaxation of the unit cell, with starts or steps proposed by the learned potential PET-MAD, and its Berry phases (4 atoms): 22 s on 8 vCPUs (AMD EPYC).", "r²SCAN single points, with a search for lower electronic states (240 atoms): 1,426 s on 16 vCPUs (AMD EPYC).", "PBEsol relaxation of the unit cell, with starts or steps proposed by the learned potential PET-MAD, and its Berry phases (4 atoms): 20 s on 8 vCPUs (AMD EPYC).", "PBEsol single points, with a search for lower electronic states (240 atoms): 507 s on 16 vCPUs (AMD EPYC).", "LDA relaxation of the unit cell, with starts or steps proposed by the learned potential PET-MAD, and its Berry phases (4 atoms): 17 s on 8 vCPUs (AMD EPYC).", "LDA single points, with a search for lower electronic states (240 atoms): 411 s on 16 vCPUs (AMD EPYC).", "HSE06 relaxation of the unit cell, with starts or steps proposed by the learned potential PET-MAD (4 atoms): 19 s on 8 vCPUs (AMD EPYC).", "HSE06 single points, with a search for lower electronic states (240 atoms): 177 s on one H200."]}